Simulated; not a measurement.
{"formula": "Ba2ZnMoO6", "space_group": "Fm-3m", "property": "point defect", "of": {"defect": "Nb on Mo's site"}, "method": {"name": "HSE06 supercell at one k-point, with the atoms held where r²SCAN left them after a search in PBEsol, and corrected for its size", "program": "VASP 6.6.1, with our DFT code for the band gap and the permittivities, and pydefect 0.10.1 for the correction", "known_error": "Only two deep acceptors' levels were checked, which were 0.06 and 0.13 eV deeper than measured; it binds localised holes less deeply than our study in r²SCAN, by up to 2 eV in the widest gaps."}, "notes": ["Charges from +1 to −1 were calculated, in a supercell of 60 atoms whose images lie 9.9 Å apart. There, at one mean-value k-point, away from Γ, VASP relaxed nine defect structures with PBEsol, and then, with r²SCAN, the best at each charge that the defect held. A relaxation stops, often at its first step in the second functional, once it is predicted to gain under 4 meV more in the first or 8 meV in the second, and that gain is counted. One that runs out of steps may have up to 50 meV left. The size correction (after Kumagai and Oba) uses a static permittivity of 39.", "Where Nb has a partly filled d or f shell, its levels are less sure, since its structures and spins come from semilocal functionals, and a hybrid too can misplace such a shell.", "This Nb has no valence electron left to give once the defect's charge is −1, so at +1 the further holes are on the host's atoms. Only the nearest neighbours are listed, so longer bonds may be left out.", "In such a compound of Mo, HSE06's gap may be too wide as well as too narrow, and the levels' depths err with it.", "The remaining notes are on the crystal's structure and ground state.", "The gap in r²SCAN is typically 20 to 30% too narrow, by our tests."], "structure": {"cell": {"a": 8.111}, "sites": [["Ba", "8c", 0.25, 0.25, 0.25], ["Zn", "4a", 0, 0, 0], ["Mo", "4b", 0.5, 0.5, 0.5], ["O", "24e", 0.2626, 0, 0]], "relaxed_in": "r²SCAN", "starting_structure": "a calculated one from the Materials Cloud three-dimensional crystals database, as copied in the data set Massive Atomic Diversity"}, "values": {"host_band_gap_eV": 3.62, "stable_charges": [1, -1], "transition_levels": [{"charges": "+1/-1", "above_valence_band_eV": 0.77, "below_conduction_band_eV": 2.85}]}, "ground_state": {"method": "r²SCAN", "program": "our DFT code", "energy_above_hull_meV_per_atom": 0, "magnetic_order": "none"}, "notes_on_the_results": {"notes": ["VASP then ran HSE06 on three of the defect's structures and on the perfect cell, with the atoms held. Those are the states that were stable in r²SCAN or might become so, with any other spin that lay lowest in PBEsol but that neither of the two could hold, and the hybrid hasn't tested any other charge. The valence-band top is the perfect cell's highest level, moved by r²SCAN's step from its k-point to the true top, and the gap of 3.6 eV is HSE06's by our DFT code.", "As the Fermi level rises through the gap, the defect's charge goes from +1 to −1. (+1/−1) lies 0.77 eV above the valence-band top and 2.85 eV below the conduction-band bottom. It takes more than one electron at once (negative U), and there the charge 0 lies 0.15 eV higher.", "Counting from the valence-band top, the study from r²SCAN's energies, in the same gap, has (+1/0) at 0.58 eV; (0/−1) at 0.71 eV. That study's energy at a charge of 0 isn't plain r²SCAN's, whose self-interaction tends to spread a carrier. The trapped hole's energy is taken from its orbital, as calculated in the same structure without that carrier.", "At a charge of −1, it has 6 O at 2.00 Å, where Mo had 6 O at 1.93 Å. At a charge of +1, it has 6 O at 1.89 to 2.10 Å, where Mo had 6 O at 1.93 Å, and lies 0.3 Å off the site, and two O have formed a bond of 1.55 Å.", "With self-interaction taken out, the study in r²SCAN traps a hole 0.71 eV from the valence-band top, at a charge of 0. Methods can differ by half an eV or more on such a carrier, even on one structure."]}, "run_times": {"this_property": ["Our DFT code, r²SCAN single point (10 atoms, 4×4×4 k-mesh): 4 s on 4 vCPUs (Intel Xeon 6975P-C).", "Our DFT code, HSE06 single point with band energies (10 atoms, 4×4×4 k-mesh, bands at 2 k-points): 24 s on 16 vCPUs (AMD EPYC).", "Our DFT code, r²SCAN single point with band energies (10 atoms, 5×5×5 k-mesh, bands at 4 k-points): 4 s on 4 vCPUs (AMD EPYC).", "Our DFT code, r²SCAN DFPT Γ-point phonons, permittivity and Born charges with their ground state (10 atoms, 5×5×5 k-mesh, further k-points of its own for the field's response): 19 s on 16 vCPUs (AMD EPYC).", "pydefect, finite-size charge corrections, 16 runs: 2 to 3 s each on 4 vCPUs (AMD EPYC), summing to 34 s.", "Its runs, timed or not, include those on the perfect crystal, and the semilocal search for the defect's structures."]}}